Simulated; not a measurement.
{"formula": "HfSe", "space_group": "I4_1md", "property": "optical response and colour of a metal", "method": {"name": "r²SCAN", "program": "dft", "known_error": "In our tests on 21 metals, its reflectance near 633 nm missed the measured one by 4 percentage points in the median, but by 19 to 28 in copper, TiN and AuAl₂, and in an earlier test by 38 in VN."}, "notes": ["The spectrum is that of independent particles, without local fields or spin–orbit coupling. The free electrons' damping isn't calculated, but taken as 0.1 eV. The transitions between bands are smeared by 0.1 eV, and their lifetimes, which would smooth peaks and dips, are left out.", "A reflectance is a flat surface's at normal incidence, and the colour is that of its mirror reflection in daylight. They and ε are means over polarisations. The film is free-standing and has that mean ε, and the sunlight is AM1.5G. The sphere is far smaller than the wavelength, and a value for a range is a mean over photon energy."], "caution": "Some of these results are doubtful; see the notes after them.", "values": {"unscreened_plasma_energy_of_free_electrons_eV": null, "polarisation_of_plasmon_and_onset": "none, as they are those of the mean ε", "lowest_plasmon_eV": null, "interband_onset_eV": null, "reflectance_percent": {"450 nm": 43, "550 nm": 46, "633 nm": 46, "650 nm": 47}, "permittivity_at_633_nm": {"ε1": 5.6, "ε2": 16}, "interband_ε2": {"0.5 eV": 8.6, "0.75 eV": 12, "1 eV": 21, "1.25 eV": 30, "1.5 eV": 32, "2 eV": 15, "3 eV": 13, "5 eV": 9.0}, "colour_CIELAB": {"L*": 73, "a*": -1, "b*": 3, "C*": 3}, "sunlight_absorbed_by_an_opaque_piece_percent": 50, "daylight_through_a_10_nm_film_percent": 28, "width_of_hyperbolic_range_eV": 0.0, "absorption_of_a_small_sphere_in_water_um2_per_um3": {"400 to 700 nm": 14, "700 to 1350 nm": 3.4}, "mean_interband_ε2_from_800_to_2500_nm": 21}, "structure": {"cell": {"a": 3.551, "c": 12.279}, "sites": [["Hf", "4a", 0, 0, 0], ["Se", "4a", 0, 0, 0.417]], "relaxed_in": "r²SCAN", "starting_structure": "a calculated one from the Alexandria database"}, "ground_state": {"method": "r²SCAN", "program": "dft", "energy_above_hull_meV_per_atom": 30, "magnetic_order": "none"}, "notes_on_the_results": {"notes": ["In this method it is a semimetal, whose few free carriers depend on how the Fermi level is smeared. Their plasma energy comes out under 0.1 eV, which is too rough to count as a value, and the plasmon gets none either.", "Up to 8 eV, the mean ε₂ of the transitions between bands has local peaks of 32 at 1.4 eV and 11 at 5.8 eV. It is already over 1 at 0.3 eV, the lowest energy that is looked at, so no onset is given.", "At 633 nm, depending on the polarisation, it reflects 49% across c and 42% along c, a contrast of 7 points.", "Between 0.5 and 5 eV, a small sphere of it in water absorbs with its most prominent peak at 3.68 eV, where its cross-section for each volume is 33 μm² per μm³ and ε is 1.5 + 7.3i for the polarisation that absorbs most. The sphere's plasmon needs ε₁ near −3.5 and a small ε₂.", "From 5.42 eV to 5.70 eV, ε₁ is negative for one polarisation and positive for another, and that is the widest of several such stretches. But to count as hyperbolic it has to be larger in size than ε₂ in both, and no such range is 0.05 eV wide. Within that stretch it comes nearest at 5.52 eV, where ε is 6.1 + 11i across c and −0.71 + 11i along c.", "The remaining notes are on the crystal's structure and ground state.", "The crystal lies 30 meV per atom above another structure of this formula, one built by analogy with a form of ZrSe, in space group P-6m2.", "The ground state's bands, in r²SCAN, touch or overlap only slightly, and that functional can close a real gap."]}, "run_times": {"this_property": ["r²SCAN single point with independent-particle optics (4 atoms, 400 k-points, 34 empty bands): 13 min on 4 vCPUs (AMD EPYC)."]}}